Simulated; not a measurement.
{"formula": "Fe3Al", "space_group": "P2/m", "property": "magnetic ground state among collinear orders", "method": {"name": "r²SCAN", "program": "dft", "known_error": "On metals of V to Ni other than oxides and halides in our tests, it told rightly whether a magnet has a net moment or is an antiferromagnet in 82 of 96, made strong magnets' net moments 14% too large on average, and gave moments to 13 of 22 that have no magnetic order. Its competing phases and elements may have used any of our builds. Put on one zero, their energies agreed within 0.13 meV per atom in nine of ten, but about one magnetic run in fifty ended in another state."}, "notes": ["The moments are spins alone, and a site's is that within a sphere whose radius is about 0.4 of its atom's shortest bond.", "A label such as Fe1 counts that element's sites, in the structure's order.", "Moments that are too large can reverse the polarisation's sign, as they do in iron.", "r²SCAN puts the magnetic metals Cr, Fe and Co too low in energy beside many of their compounds, so one that has been made can seem unstable, most of all where that element is among its competing phases.", "In our tests r²SCAN made most magnetic metals' net moments too large, a few by over half. A weak moment can be several times too large, and even a large one may not be real."], "caution": "Some of these results are doubtful; see the notes after them.", "structure": {"cell": {"a": 2.527, "b": 4.047, "c": 4.861, "beta": 100.58}, "sites": [["Fe", "1a", 0, 0, 0], ["Fe", "2n", 0.2333, 0.5, 0.756], ["Al", "1g", 0.5, 0, 0.5]], "relaxed_in": "r²SCAN", "starting_structure": "a calculated one from the Alexandria database"}, "values": {"magnetic_order": "ferromagnetic", "kind_of_order_is_decided_in_this_method": true, "net_moment_μB_per_formula_unit": 7.51, "magnetisation_T": 1.79, "site_moments_μB": {"Fe1": 2.67, "Fe2": 2.66, "Al": -0.11}, "spin_polarisation_at_fermi_level_percent": -20, "list_of_orders": [{"order": "parallel spins", "energy_meV_per_magnetic_atom": 0}, {"order": "spins opposed in none of the Fe1–Fe2 pairs at 2.47 Å, none of the Fe2–Fe2 pairs at 2.50 Å and all at 2.55 Å", "energy_meV_per_magnetic_atom": 73}, {"order": "spins opposed in half of the Fe1–Fe2 pairs at 2.47 Å, none of the Fe2–Fe2 pairs at 2.50 Å and none at 2.55 Å", "energy_meV_per_magnetic_atom": 135}, {"order": "spins opposed in all of the Fe1–Fe2 pairs at 2.47 Å, none of the Fe2–Fe2 pairs at 2.50 Å and none at 2.55 Å", "energy_meV_per_magnetic_atom": 293}]}, "measured": ["Measured on Fe3Al (Fm-3m): saturation magnetisation 1.1 T (293 K).", "Measured on Fe3Al (phase not stated): saturation magnetisation 1.4 T (13 wt% Al).", "Measured on Fe3Al (Fm-3m): saturation moment per atom 1.3 μB."], "ground_state": {"method": "r²SCAN", "program": "dft", "energy_above_hull_meV_per_atom": 47}, "notes_on_the_results": {"notes": ["By their coarse meshes of k-points, the list's energies can be several meV off.", "The polarisation is averaged over about 0.1 eV, and is negative since it favours the minority spin.", "The crystal lies 47 meV per atom above another structure of this formula, one from our own calculations in space group R-3m.", "This is the lowest state found from 18 collinear starts. The list's distances and energies, per Fe, are from rougher runs with fewer k-points, on the structure relaxed from parallel spins. With the two compared states relaxed and with the full k-points, the best other state lies 73 meV per Fe higher. The list leaves out further states, from +200 up."]}}